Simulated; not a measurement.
{"film": "amorphous InGaZnO₄ (cooled at 3 K/ps)", "defect": "an oxygen vacancy", "method": "Plane-wave PAW DFT in VASP 6.6.1, with the potentials In_d, Ga_d_GW, Zn, O and H, at 450 eV, in a periodic amorphous cell of about 72 metal atoms, made self-consistent at the one k-point (¼, ¼, ¼). Each run begins with a rough one in PBEsol, which in a charged cell gives a BRMIX warning, as it starts from neutral atoms. Every run is a single point at a structure that r²SCAN relaxed in our DFT code, in a cell that a learned potential had quenched. A defect's structure is a minimum from a search about one site. It needn't be the lowest there, nor its charge the stable one. The cell has one defect for about 100 O, and a uniform background cancels any charge. Its O are matched to the perfect film's by the least movement, which also names any vacant site, and a distance from the defect is from the nearest of that site and its H. r²SCAN and LAK are meta-GGAs, and HSE06 is a screened hybrid. A shift is a core electron's binding energy, as XPS sees it, less its element's mean in the perfect cell. An initial-state shift has no hole, and is that of the depth of r²SCAN's 1s level, for the metals too. A shift with the hole comes from the cost in total energy of taking an electron from one atom's O 1s, In 3d, Ga 2p or Zn 2p shell and out of the cell, while the valence electrons relax, without spin, and the atoms and the other core electrons are held. That cost less the 1s level's depth is set against its mean over eight O, or two atoms of that metal, drawn at random from the perfect cell, and the difference is added to the initial-state shift. A defect's cell is aligned with the perfect one on the levels of the half of the atoms that lie furthest from the defect. The atoms described are any hydroxyl's O, the nearest metal to any H on metal and, where electrons are trapped, the nearby metal or pair of metals whose spheres gain most s electrons in r²SCAN. Beside an H, those must also match the metals that hold the electrons in our DFT code. If that leaves no O or no metal, the most changed one is added, which is that within 4 Å whose 1s level the defect moves most, up or down. In, Ga and Zn count as bonded to O within 2.65, 2.35 and 2.5 Å, and to H within 2.45, 2.2 and 2.25, and H to O within 1.3.", "film's_making": "The film is modelled by 8 cubic, periodic and stoichiometric cells of 168 atoms, with no surface and no hydrogen of their own. A learned potential cooled each from a melt, at 3 K/ps from 1,900 to 700 K, at no pressure. r²SCAN relaxed the cells to zero pressure, though a cube keeps a shear stress of about 1 GPa, and aged them: it put a vacancy (neutral, and +2) or a proton at each O, or a hydride beside each metal atom, relaxed, undid that and relaxed again, and kept any form that was over 0.04 eV lower with no O–O or metal–metal bond. A wider search can still find lower ones. A sputtered or ALD film isn't made so, and its structure may differ.", "known_errors": "An initial-state shift can have the wrong sign beside a defect: in our first 450 or so defects, r²SCAN's hole added 0.4 to 1.0 eV at a hydroxyl, and took 0.3 to 1.0 eV from a metal with trapped electrons, 0.2 ± 0.1 from a hydride's metal and 0.1 ± 0.2 from an O beside a vacancy. Beside a charged defect that was alone, with no free carriers, the shifts would be roughly 0.2 eV higher for each positive charge and lower for each negative one, which can be 100% of them, and that isn't added. The few drawn atoms leave the zero of the shifts with a hole unsure by about 0.04 eV, or 8% of a shift of 0.5 eV. In five defects' cells, a cutoff of 600 eV or four k-points moved r²SCAN's shifts by at most 0.01 eV, or 2% of their mean size. Between gases, such shifts were within about 5% of those of PySCF with all electrons, though each metal had only two or three gases. No larger cell was tried, and no second code has repeated a film.", "lab_check": "Against hydroxyls' measured O 1s shifts in eight crystalline hydroxides and oxyhydroxides, r²SCAN's were 14% (0.16 eV) off on average, mostly too small, which passes our bar of 25%. LAK's and HSE06's were 12% off. In amorphous InGaZnO₄, ZnGa₂O₄ and ZnAl₂O₄, seven separations of O 1s from a metal's line, less the same in that metal's own oxide, were 92% (0.23 eV) off in r²SCAN, which misses that bar, though the sources themselves scatter by 0.1 to 0.3 eV. The shifts of metal–metal bonds in GaSe and InSe had the right sign and were 33% too small, but are too few for a test. No shift at a vacancy or a hydride was checked.", "series": "XPS shifts: oxygen vacancies in amorphous InGaZnO₄ (cooled at 3 K/ps)", "cell": {"name": "cell 4, site 98", "atoms_with_no_defect": "In24 Ga24 Zn24 O96", "side_Å": 12.76, "film's_density_g/cm³": 5.88}, "charge": "0", "metals_about_the_vacant_site_in_the_perfect_film": "InGaZn", "atoms_within_4_Å_of_the_defect_or_described_below,_by_their_numbers_in_this_cell,_xyz_in_Å": "the vacant site: 0.00 0.00 0.00; Ga 31: -0.06 0.13 -1.46; Zn 53: -1.42 -0.19 1.05; In 5: 1.68 -0.43 0.40; O 130: -1.65 -0.84 -1.03; O 131: -0.63 1.14 2.41; O 95: -0.59 1.82 -2.07; O 94: 2.03 1.44 -1.54; O 139: 1.33 -2.48 1.29; O 161: 1.27 2.71 1.35; O 82: 0.24 -0.21 -3.28; O 121: -1.66 -1.66 2.34; O 80: 2.29 -1.95 -1.48; O 83: -3.25 0.36 0.79; O 81: 2.15 -0.24 2.61; In 7: 0.91 3.11 -1.09; Zn 55: -1.37 -2.71 -1.63; Ga 36: -0.67 3.02 1.64; Ga 43: -3.35 -0.06 -1.02; O 155: -0.92 -3.45 0.22; O 162: -0.90 3.54 -0.09; Ga 25: -0.31 -3.05 2.01; O 105: 3.65 0.22 0.42; In 21: 1.43 1.57 3.25; Zn 64: 1.73 -3.53 -0.37; Zn 54: -2.13 2.95 -1.64", "atoms": [{"line": "O 1s of atom 130", "is": "the most changed O within 4 Å", "neighbours_(and_how_many_O_each_metal_has)": "Ga at 1.88 Å (4 O), Ga at 1.92 Å (3 O), Zn at 1.98 Å (4 O), Zn at 2.19 Å (4 O)", "from_the_defect_Å": 2.12, "in_the_perfect_film": "Ga at 1.81 Å (4 O), Ga at 1.84 Å (4 O), Zn at 1.92 Å (4 O)", "moved_from_there_Å": 0.64, "initial-state_shift_in_r²SCAN_eV": 0.43, "of_which_the_change_from_the_perfect_film_eV": 0.61, "shift_with_the_hole_eV": {"r²SCAN": 0.32, "LAK": 0.27, "HSE06": 0.31}}, {"line": "In 3d of atom 5", "is": "a metal with a share of the trapped electrons", "neighbours": "O at 2.08, 2.26, 2.27 and 2.49 Å; nearest metal Ga at 2.61 Å", "from_the_defect_Å": 1.78, "in_the_perfect_film": "O at 2.03, 2.06, 2.29, 2.31, 2.32 and 2.34 Å; nearest metal Zn at 3.20 Å", "moved_from_there_Å": 0.3, "s_electrons_gained_in_r²SCAN": 0.13, "initial-state_shift_in_r²SCAN_eV": 0.36, "of_which_the_change_from_the_perfect_film_eV": 0.38, "shift_with_the_hole_eV": {"r²SCAN": -0.15, "LAK": -0.16, "HSE06": -0.19}}, {"line": "Ga 2p of atom 31", "is": "a metal with a share of the trapped electrons", "neighbours": "O at 1.87, 1.87 and 1.92 Å; nearest metal In at 2.61 Å", "from_the_defect_Å": 1.47, "in_the_perfect_film": "O at 1.81, 1.81, 1.84 and 1.85 Å; nearest metal Ga at 2.79 Å", "moved_from_there_Å": 0.55, "s_electrons_gained_in_r²SCAN": 0.05, "initial-state_shift_in_r²SCAN_eV": 0.32, "of_which_the_change_from_the_perfect_film_eV": 0.43, "shift_with_the_hole_eV": {"r²SCAN": -0.17, "LAK": -0.23, "HSE06": -0.2}}], "other_atoms_within_4_Å": {"columns": "the atom (and its neighbours), its distance from the defect in Å, its initial-state shift in r²SCAN, and the change in that from the perfect film, in eV", "rows": ["Zn 53 (4 O) 1.78 0.52 0.59", "O 131 (In2GaZn) 2.74 0.28 0.21", "O 95 (InGa2Zn) 2.82 -0.10 -0.08", "O 94 (In2, was In3) 2.92 -0.86 -0.15", "O 139 (In2GaZn) 3.10 -0.09 0.08", "O 161 (In2Ga2) 3.28 0.16 0.06", "O 82 (In2Ga2) 3.29 -0.04 -0.26", "O 121 (InGaZn2) 3.31 0.61 0.10", "O 80 (In2GaZn) 3.35 0.19 -0.29", "O 83 (GaZn2) 3.36 -0.45 -0.19", "O 81 (In4) 3.39 -0.13 -0.01", "In 7 (6 O) 3.42 -0.23 -0.04", "Zn 55 (4 O) 3.44 -0.07 0.17", "Ga 36 (5 O) 3.50 0.31 0.06", "Ga 43 (4 O) 3.50 -0.44 0.22", "O 155 (Ga2Zn) 3.57 -0.37 -0.06", "O 162 (InGaZn) 3.65 -0.51 0.03", "Ga 25 (5 O) 3.67 0.00 -0.01", "O 105 (In3) 3.68 -0.68 0.04", "In 21 (6 O) 3.88 -0.03 0.10", "Zn 64 (4 O) 3.95 0.08 -0.06", "Zn 54 (5 O) 3.99 -0.48 0.14"]}, "initial-state_shifts_in_r²SCAN_of_the_cell's_95_O": {"mean_change_from_the_perfect_film_of_the_14_within_4_Å_eV": 0.01, "greatest_eV": {"here": 0.85, "at_the_same_sites_in_the_perfect_film": 0.93}, "number_over_+0.8_eV": {"here": 1, "at_the_same_sites_in_the_perfect_film": 2}}, "mean_seconds_for_one_hole_on_16_vCPUs,_with_the_last_two_starting_from_r²SCAN's_orbitals": {"the start in PBEsol": 230, "r²SCAN": 423, "LAK": 469, "HSE06": 2522}, "run_times": ["r²SCAN ground state, with core levels and field gradients, in VASP, 2 runs (167 to 168 atoms): 810 to 926 s each on 16 vCPUs (AMD EPYC).", "single points with a core hole in r²SCAN, then LAK, then HSE06, in VASP, 3 runs (167 atoms): 2,695 to 4,258 s each on 16 vCPUs (AMD EPYC, Intel Xeon).", "LAK ground state, with core levels and field gradients, in VASP (167 atoms): 597 s on 16 vCPUs (AMD EPYC).", "HSE06 ground state, with core levels and field gradients, in VASP (167 atoms): 2,969 s on 16 vCPUs (AMD EPYC)."]}